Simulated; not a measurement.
{"series": "A molecule breaks one of a surface atom's bonds (the etchant: Cl₂; the proton's relay: none; the surface: Si(100)-(2×1), with one H on each dimer atom; the site: 1; the atom's end groups: Cl; the atom's bonds to the solid: 3; the kind of bond: one to the solid)", "what_changes": "the bond", "about": "These values are gathered from the members' own records, and the series may have further members that aren't given here. A pair of members is compared in the methods that have both. The methods disagree on it if two put it in opposite orders, each by more than any stated margin, and it's otherwise too close to tell if one is within that margin. Signs are counted likewise. A percentage is null where the mean size is within the margin. Agreement between methods doesn't show that they're right.", "quantities": [{"quantity": "the reaction energy, in eV", "methods_and_checks": [{"for": ["to *Si (a back bond)"], "about": "Plane-wave PAW DFT on slabs in the DFT code, with no zero-point terms. A learned potential proposed the structures, r²SCAN+rVV10 converged them, and any other method is a single point on those. Where 17 saddles from the same search were set against experiments, mostly for small molecules on silicon and metals, r²SCAN+rVV10's energy from the gas was off by 0.38 eV on average (70% of their mean size), and too low in 16. Against seven measured activation energies of eliminations from silanes, halodisilanes and germanes in the gas, r²SCAN+rVV10 with zero-point terms was off by 0.18 eV on average (8%), and missed our mark on the changes between like reactions (0.28 eV off, or about 100% of their mean size). On those molecules ωB97M-V (7%) and CCSD(T) (5%) met our marks. The highest step of one atom's removal didn't predict the measured activation energies of eight whole etches of Si and SiO₂, and missed our mark. Three of those, all by halogens or their atoms, had a stage for which no path to a stable product was found, and the other five were off by 0.8 eV on average (about 80%). RPBE has no dispersion term, so can put a state that dispersion binds, as it does a large adsorbed molecule, far too high. The methods' agreement is therefore also counted without it."}, {"for": ["to *SiH (a dimer bond)"], "about": "Plane-wave PAW DFT on slabs in the DFT code, with no zero-point terms. A learned potential proposed the structures, r²SCAN+rVV10 converged them, and any other method is a single point on those. Where 17 saddles from the same search were set against experiments, mostly for small molecules on silicon and metals, r²SCAN+rVV10's energy from the gas was off by 0.38 eV on average (70% of their mean size), and too low in 16. Against seven measured activation energies of eliminations from silanes, halodisilanes and germanes in the gas, r²SCAN+rVV10 with zero-point terms was off by 0.18 eV on average (8%), and missed our mark on the changes between like reactions (0.28 eV off, or about 100% of their mean size). On those molecules ωB97M-V (7%) and CCSD(T) (5%) met our marks. The highest step of one atom's removal didn't predict the measured activation energies of eight whole etches of Si and SiO₂, and missed our mark. Three of those, all by halogens or their atoms, had a stage for which no path to a stable product was found, and the other five were off by 0.8 eV on average (about 80%). RPBE has no dispersion term, so can put a state that dispersion binds, as it does a large adsorbed molecule, far too high. The methods' agreement is therefore also counted without it. A value “on a cluster” is a hybrid's on the slab, corrected to the named method on a cluster that is cut from it, and so isn't independent of that hybrid's."}], "members": [{"member": "to *Si (a back bond)", "note": "Its own record lists a doubt. A search for the etchant's first reaction there has a record of its own.", "r²SCAN+rVV10": -1.91, "HSE06-D3(BJ)": -1.83, "rev-vdW-DF2": -1.78, "RPBE": -0.83, "ωB97M-V": -2.03}, {"member": "to *SiH (a dimer bond)", "note": "Its own record lists a doubt. A search for the etchant's first reaction there has a record of its own.", "r²SCAN+rVV10": -3.4, "CCSD(T) on a cluster": -3.46, "HSE06-D3(BJ)": -3.41, "rev-vdW-DF2": -3.13, "RPBE": -2.26, "ωB97M-V on a cluster": -3.55}], "agreement": {"margin": 0.03, "all methods but RPBE and CCSD(T) on a cluster and ωB97M-V on a cluster": {"on_each_member's_sign": {"agree": 2, "disagree": 0}, "on_each_pair's_order": {"agree": 1, "disagree": 0}}, "all methods": {"on_each_member's_sign": {"agree": 2, "disagree": 0}, "on_each_pair's_order": {"agree": 1, "disagree": 0}}, "HSE06-D3(BJ) against r²SCAN+rVV10": {"on_each_member's_sign": {"agree": 2, "disagree": 0}, "on_each_pair's_order": {"agree": 1, "disagree": 0}, "mean_difference": 0.035, "mean_absolute_difference_as_percent_of_the_mean_size": 1.7, "mean_absolute_difference_in_changes_between_members_as_percent_of_their_mean_size": 6.0}, "rev-vdW-DF2 against r²SCAN+rVV10": {"on_each_member's_sign": {"agree": 2, "disagree": 0}, "on_each_pair's_order": {"agree": 1, "disagree": 0}, "mean_difference": 0.2, "mean_absolute_difference_as_percent_of_the_mean_size": 7.5, "mean_absolute_difference_in_changes_between_members_as_percent_of_their_mean_size": 9.4}, "RPBE against r²SCAN+rVV10": {"on_each_member's_sign": {"agree": 2, "disagree": 0}, "on_each_pair's_order": {"agree": 1, "disagree": 0}, "mean_difference": 1.11, "mean_absolute_difference_as_percent_of_the_mean_size": 41.8, "mean_absolute_difference_in_changes_between_members_as_percent_of_their_mean_size": 4.0}}}]}